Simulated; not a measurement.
{"formula": "Sr2CaP2", "space_group": "Ibam", "property": "point defect", "of": {"defect": "La on Sr's site"}, "method": {"name": "HSE06 supercell at one k-point, with the atoms held where r²SCAN+rVV10 left them after a search in PBEsol, and corrected for its size", "program": "VASP 6.6.1, with our DFT code for the band gap and the permittivities, and pydefect 0.10.1 for the correction"}, "notes": ["Charges from +1 to −3 were calculated, in a supercell of 50 atoms whose images lie 11.9 Å apart. There, at one mean-value k-point, away from Γ, VASP relaxed 19 defect structures with PBEsol, and then, with r²SCAN+rVV10, the best at each charge that the defect held. A relaxation stops, often at its first step in the second functional, once it is predicted to gain under 4 meV more in the first or 8 meV in the second, and that gain is counted. One that runs out of steps may have up to 50 meV left. The size correction (after Kumagai and Oba) uses a static permittivity of 11 to 43 by axis.", "VASP then ran HSE06 on five of the defect's structures and on the perfect cell, with the atoms held. Those are the states that were stable in r²SCAN or might become so, with any other spin that lay lowest in PBEsol but that neither of the two could hold, and the hybrid hasn't tested any other charge. The valence-band top is the perfect cell's highest level, moved by r²SCAN's step from its k-point to the true top, and the gap of 2.0 eV is HSE06's by our DFT code.", "Where La has a partly filled d or f shell, its levels are less sure, since its structures and spins come from semilocal functionals, and a hybrid too can misplace such a shell.", "Only the nearest neighbours are listed, so longer bonds may be left out.", "The remaining notes are on the crystal's structure and ground state.", "The gap in r²SCAN+rVV10 is typically 20 to 30% too narrow, by our tests."], "caution": "Some of these results are doubtful; see the notes after them.", "structure": {"cell": {"a": 7.665, "b": 11.888, "c": 6.544}, "sites": [["Sr", "8j", 0.1401, 0.3535, 0], ["Ca", "4a", 0, 0, 0.25], ["P", "8j", 0.2471, 0.1105, 0]], "relaxed_in": "r²SCAN+rVV10", "starting_structure": "a calculated one from the Alexandria database"}, "values": {"host_band_gap_eV": 1.96, "stable_charges": null, "transition_levels": [{"charges": "+1/0", "above_valence_band_eV": null, "below_conduction_band_eV": null}]}, "ground_state": {"method": "r²SCAN+rVV10", "program": "our DFT code", "energy_above_hull_meV_per_atom": 49, "magnetic_order": "none"}, "notes_on_the_results": {"notes": ["The study in r²SCAN has these doubts. At a charge of 0 the electron settles on La, whose empty 4f levels r²SCAN puts too low, so that charge's energy and levels aren't settled. The hybrid ran only on its structures, so a level beside a charge of 0 isn't settled here either.", "As the Fermi level rises through the gap, the defect's charge seems to go from +1 to 0. (+1/0) isn't settled: at a charge of 0, the study in r²SCAN, with self-interaction taken out, traps its electron, and the hybrid binds it less than that study does, and by under 0.6 eV if at all, on a structure from that study. Whatever that state's energy, the charges +1 and −1 cross 1.88 eV above the valence-band top and 0.08 eV below the conduction-band bottom, so the donor level is at least that deep. It isn't known whether the defect can turn negative.", "Counting from the valence-band top, the study from r²SCAN+rVV10's energies, in the same gap, has (+1/0) at 1.65 eV. That study's energy at a charge of 0 isn't plain r²SCAN's, whose self-interaction tends to spread a carrier. The trapped electron's energy is taken from its orbital, as calculated in the same structure without that carrier. Not all of that study's levels are settled.", "At a charge of +1, it has 5 P at 2.89 to 3.24 Å and 2 Ca at 3.67 Å, where Sr had 5 P at 3.00 to 3.41 Å and 2 Ca at 3.65 Å.", "With self-interaction taken out, the study in r²SCAN traps an electron 0.32 eV from the conduction-band bottom, at a charge of 0. Methods can differ by half an eV or more on such a carrier, even on one structure.", "These further numbers aren't settled. A state at a charge of 0 isn't counted, since a carrier is bound less than in r²SCAN with its self-interaction taken out. If it is counted, then by HSE06's own states, at +1, 0, −1 and −2, (+1/0) lies 0.22 eV below the conduction-band bottom.", "No starting structure put a second electron into the first one's distortion, so a state with two may lie lower than any here, which would deepen its level or add one."], "on_the_method": {"known_error": "Twenty donors' levels were 0.13 eV from measured ones on average, but the eight deeper than 0.1 eV were 0.3 off and the worst 1.2."}}, "run_times": {"this_property": ["Our DFT code, r²SCAN single point, 2 runs (10 atoms): 6 s (32 k-points) and 10 s (144 k-points) on 4 vCPUs (AMD EPYC).", "Our DFT code, r²SCAN single point with band energies, 3 runs (10 atoms): from 7 s (32 k-points, bands at 4 k-points) to 14 s (32 k-points, bands at 63 k-points) on 4 vCPUs, summing to 33 s.", "Our DFT code, HSE06 single point with band energies (10 atoms, 32 k-points, bands at 1 k-point): 48 s on 16 vCPUs (Intel Xeon).", "Our DFT code, r²SCAN DFPT Γ-point phonons, permittivity and Born charges with their ground state (10 atoms, 48 k-points, further k-points of its own for the field's response): 56 s on 16 vCPUs (AMD EPYC).", "Our DFT code, r²SCAN DFPT Γ-point phonons with their ground state (10 atoms, 240 k-points): 97 s on 16 vCPUs (Intel Xeon).", "pydefect, finite-size charge corrections, 31 runs: 2 to 3 s each on 4 vCPUs, summing to 72 s.", "Its runs, timed or not, include those on the perfect crystal, and the semilocal search for the defect's structures."]}}